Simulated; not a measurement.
{"formula": "CoAt2", "space_group": "I-42d", "property": "altermagnetism and spin splitting", "method": {"name": "r²SCAN+rVV10", "program": "dft", "known_error": "Its classing of a given order agreed with a second analysis for all 137 antiferromagnets in our tests, and r²SCAN overstated the largest splitting by 40% in the one metal that we set against photoemission (Yang et al., arXiv:2405.12575)."}, "notes": ["The remaining notes are on the crystal's structure and ground state.", "Nearly all the compounds of At from which the hull is built are copies of like elements' compounds, so a missing competing phase is likelier than usual.", "Spin–orbit coupling, left out unless a result names it, is strong in At. In our r²SCAN tests it raised four astatides' formation energies by 0.2 eV per At atom, lowered KAtF₄'s by as much, and narrowed the astatides' gaps by up to 0.9 eV.", "Without a U, the gap in r²SCAN+rVV10 of a compound with moments on an open d shell can be several times too narrow.", "With spin–orbit coupling a gap in r²SCAN+rVV10 is usually too narrow, so it needn't be nearer the real one than the gap without.", "r²SCAN+rVV10 can choose the wrong magnetic order, or give one to a crystal that really has none."], "values": {"is_altermagnet": true, "largest_spin_moment_within_a_sphere_μB": 2.38, "wave_type": "g", "mean_splitting_in_the_top_1_eV_of_filled_states_eV": 0.028, "mean_splitting_in_the_bottom_1_eV_of_empty_states_eV": 0.012, "largest_splitting_in_those_filled_states_eV": 0.157, "is_clearly_below_other_sorts_of_order": true, "best_other_order_less_best_altermagnet_meV_per_magnetic_atom": 12}, "structure": {"cell": {"a": 6.259, "c": 11.59}, "sites": [["Co", "4a", 0, 0, 0], ["At", "8d", 0.2554, 0.25, 0.125]], "relaxed_in": "r²SCAN+rVV10", "starting_structure": "a guess, made by putting other elements into another crystal's structure, with its cell estimated from like compounds, by learned potentials and a fit to DFT's volumes"}, "ground_state": {"method": "r²SCAN+rVV10", "program": "dft", "energy_above_hull_meV_per_atom": 0, "magnetic_order": "antiferromagnetic"}, "notes_on_the_results": {"notes": ["In the calculated order, spins are opposed in all of the Co–Co pairs at 4.26 Å. The real crystal's pattern can be another.", "It is an altermagnet, of g-wave type. No translation or inversion takes one spin's atoms to the other's, but a twofold rotation does. So the two spins' bands are split, with a sign that changes across four surfaces through Γ. Of the orders that were searched, the best that isn't an altermagnet lies 12 meV per Co higher. That compares the best order of each sort on the structure and k-points of the search's rougher runs, and so leaves out what each gains by relaxing. An order that alternates from cell to cell is no altermagnet. For each of the 3 distinct ways to double the cell, the one that is most like this order was also run, with no atom moved from this order's own relaxed structure. The lowest of those, which alternates across the (101) planes, lies 13 meV per Co higher. The energy that is given for the best other order counts the lowest of the doubled cells too.", "The splittings leave out spin–orbit coupling, and are between each band and the same band of the other spin at its k-point. A mean splitting is over a mesh of 1,009 k-points that is skewed to keep off the planes where symmetry allows no splitting. The largest splitting found in the top 1 eV of the filled states is 0.16 eV, between −1.11 and −0.95 eV from the valence top, at a point near k = (0.5, 0.16, 0.08). Bands are paired in order of energy, which understates a splitting where they cross. Here k is in the reciprocal axes of the conventional cell."]}, "run_times": {"this_property": ["r²SCAN+rVV10 single point with band energies (6 atoms, 200 k-points, bands at 504 k-points, spin-polarised): 3.5 min on 16 vCPUs (Intel Xeon).", "r²SCAN+rVV10 single point (6 atoms, 128 k-points, spin-polarised): 2.0 min on 4 vCPUs (Intel Xeon).", "r²SCAN+rVV10 single point, 3 runs (12 atoms, 64 k-points, spin-polarised): 59 s to 2.2 min each on 16 vCPUs (Intel Xeon), summing to 5.4 min.", "Together these used 2.5 vCPU-hours."]}}